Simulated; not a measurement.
{"formula": "C8H8O14P2Sn4", "space_group": "P2_1/c", "property": "orbital make-up of the electronic states", "method": {"name": "r²SCAN+rVV10, with Löwdin's projections of the states", "program": "our DFT code", "known_error": "In our tests on 61 crystals, our DFT code and VASP agreed within 0.05 eV on a centre and 1 point on a share nine times in ten, but another choice of orbitals often changes a share by 10 to 60% of itself, and typically moves a centre by 0.1 eV, or by 0.3 for an early metal's d and 0.7 for a metal's p."}, "notes": ["Our DFT code projects the states on free atoms' orbitals, made orthogonal by Löwdin's method, and our own script averages over energy, so counts and shares are approximate.", "A shell's centre is the mean energy of the middle 80% of its filled states, over all its element's atoms, and its marks are the means around their 10% and 90% points. Its count includes its share of the bonds, so a formally empty shell has one too.", "Energies are from the valence-band top, and states are counted down to −12 eV, or −17 for Sn 5s. A shell may have gaps between its marks, so its centre is a mean and needn't be a level. Weight in a distant band can pull a mark far out, and the centre too.", "The shares of the highest filled and the lowest empty state are means over any states that are degenerate with them. Those within 0.3 eV can differ, since a flatter band nearby can outweigh that state.", "The rest of the states lies in shells that aren't named, such as most elements' outer s, or in no orbital, as between the atoms.", "These states are calculated without spin–orbit coupling, which would split Sn 5p.", "The remaining notes are on the crystal's structure and ground state.", "The gap in r²SCAN+rVV10 is typically 20 to 30% too narrow, by our tests."], "caution": "Some of these results are doubtful; see the notes after them.", "structure": {"cell": {"a": 4.753, "b": 22.906, "c": 8.036, "beta": 93.35}, "sites": [["Sn", "4e", 0.0107, 0.0879, 0.3557], ["Sn", "4e", 0.1652, 0.5887, 0.6833], ["H", "4e", 0.177, 0.2273, 0.021], ["H", "4e", 0.2233, 0.2304, 0.2393], ["H", "4e", 0.3098, 0.7345, 0.9921], ["H", "4e", 0.314, 0.7205, 0.7777], ["C", "4e", 0.3354, 0.2259, 0.1252], ["C", "4e", 0.4153, 0.5044, 0.4167], ["C", "4e", 0.4203, 0.1672, 0.5612], ["C", "4e", 0.4494, 0.7253, 0.8912], ["P", "4e", 0.4899, 0.1545, 0.1224], ["O", "4e", 0.1873, 0.1685, 0.4762], ["O", "4e", 0.2085, 0.5382, 0.4181], ["O", "4e", 0.264, 0.1082, 0.1519], ["O", "4e", 0.268, 0.653, 0.2436], ["O", "4e", 0.4099, 0.6478, 0.5554], ["O", "4e", 0.4522, 0.62, 0.9039], ["O", "4e", 0.4915, 0.0231, 0.7918]], "relaxed_in": "r²SCAN+rVV10", "starting_structure": "a measured one from the Crystallography Open Database"}, "values": {"filled_shells": {"Sn 5s": {"electrons_per_atom": 1.7, "centre_eV": -3.51, "lower_mark_eV": -9.1, "upper_mark_eV": -0.2}, "Sn 5p": {"electrons_per_atom": 1.1, "centre_eV": -3.41, "lower_mark_eV": -8.3, "upper_mark_eV": -0.4}, "H 1s": {"electrons_per_atom": 0.7, "centre_eV": -5.37, "lower_mark_eV": -10.5, "upper_mark_eV": -2.9}, "C 2p": {"electrons_per_atom": 2.5, "centre_eV": -5.66, "lower_mark_eV": -9.8, "upper_mark_eV": -2.6}, "P 3p": {"electrons_per_atom": 1.3, "centre_eV": -5.9, "lower_mark_eV": -9.9, "upper_mark_eV": -3.3}, "O 2p": {"electrons_per_atom": 4.8, "centre_eV": -4.01, "lower_mark_eV": -8.1, "upper_mark_eV": -1.6}}, "shares_within_0.3_eV_of_the_valence_band_top_percent": {"O 2p": 39, "Sn 5s": 38, "Sn 5p": 15, "C 2p": 4, "P 3p": 1, "the rest": 3}, "shares_within_0.3_eV_of_the_conduction_band_bottom_percent": {"C 2p": 45, "O 2p": 44, "Sn 5p": 6, "Sn 5s": 1, "the rest": 4}, "shares_of_the_highest_filled_state_percent": {"O 2p": 41, "Sn 5s": 37, "Sn 5p": 14, "C 2p": 3, "the rest": 3}, "shares_of_the_lowest_empty_state_percent": {"C 2p": 44, "O 2p": 40, "Sn 5p": 11, "Sn 5s": 1, "the rest": 4}}, "ground_state": {"method": "r²SCAN+rVV10", "program": "our DFT code", "energy_above_hull_meV_per_atom": 174, "magnetic_order": "none"}, "notes_on_the_results": {"notes": ["What a shell has below the lowest energy that is counted, as in the 2s bands of N, O and F, is left out, so its count can be short. That limit may run through a band here, so the marks and centres of H 1s may depend on it."]}, "run_times": {"this_property": ["Our DFT code, r²SCAN+rVV10 single point with density of states (72 atoms, 54 k-points, 252-point k-mesh for the density of states): 4.8 min on 16 vCPUs (AMD EPYC)."]}}